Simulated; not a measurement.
{"series": "A free film of tetragonal (P4₂/nmc) Hf0.5Zr0.5O2 with (110) faces, 6 layers of cations thick, at its crystal's own lattice, with n × (NH3 taken up) on each face of the cell", "what_changes": "the number n", "about": "These values are gathered from the members' own records, and the series may have further members that aren't given here. A pair of members is compared in the methods that have both. The methods disagree on it if two put it in opposite orders, each by more than any stated margin, and it's otherwise too close to tell if one is within that margin. Signs are counted likewise. A percentage is null where the mean size is within the margin. Agreement between methods doesn't show that they're right.", "quantities": [{"quantity": "the mean surface energy of its two faces, against free NH3 at 0 K, in J/m²", "methods_and_checks": ["Single points, in VASP unless another code is named, on r²SCAN+rVV10 structures that the learned potential PET-MAD searched, at 0 K with static nuclei. One-shot HSE06 is HSE06's energy and levels on r²SCAN+rVV10's orbitals, without self-consistency. r²SCAN+rVV10's adsorption energies of water, with no vibrations, against 10 heats measured on oxides' powders: 39% off on average (our mark is 25%), and 10 are too large in size; the changes between them are 59% off (mark 50%), and 26 of 33 go the right way. This missed our marks. r²SCAN+rVV10's adsorption energies of water and ammonia, with no vibrations, against 6 from thermal desorption off single faces of TiO2 and MgO: 24% off on average (our mark is 25%), and 5 are too large in size; the changes between them are 40% off (mark 50%), and 6 of 6 go the right way. This met our marks. r²SCAN+rVV10's surface energies with water, against 7 measured on powders: 62% off on average (our mark is 25%), and 0 are too large in size; the changes between them are 92% off (mark 50%), and 13 of 17 go the right way. This missed our marks. A search with twice the effort, from another seed, found a lower form, by over 0.02 J/m², in 3 of 34 films with an ending or moved ions that keep their phase. The largest gain was 0.09 J/m², or 8% of their mean surface energy. The records give the forms so found, but a film with no such start may have missed as much."], "members": [{"member": "n = 1", "note": "A film that we count as having left this phase is 0.67 J/m² lower in r²SCAN+rVV10. Any faces with which it leaves its phase are passed over, so its faces needn't be those that it has at other thicknesses. The bare film that its change counts from is only metastable, 0.64 J/m² over one that has left the phase, in r²SCAN+rVV10.", "r²SCAN+rVV10": 1.359, "r²SCAN": 1.218, "PBEsol": 1.112, "LDA": 1.088, "one-shot HSE06": 1.181, "HSE06": 1.175}, {"member": "n = 2", "note": "A film that we count as having left this phase is 0.71 J/m² lower in r²SCAN+rVV10. The first empty level of the film lies so near the vacuum's that it may be a state of the vacuum. Any faces with which it leaves its phase are passed over, so its faces needn't be those that it has at other thicknesses. The bare film that its change counts from is only metastable, 0.64 J/m² over one that has left the phase, in r²SCAN+rVV10.", "r²SCAN+rVV10": 0.925, "r²SCAN": 0.889, "PBEsol": 0.767, "LDA": 0.558, "one-shot HSE06": 1.008, "HSE06": 1.0}], "agreement": {"margin": 0.02, "all methods": {"on_each_member's_sign": {"agree": 2, "disagree": 0}, "on_each_pair's_order": {"agree": 1, "disagree": 0}}, "r²SCAN against r²SCAN+rVV10": {"on_each_member's_sign": {"agree": 2, "disagree": 0}, "on_each_pair's_order": {"agree": 1, "disagree": 0}, "mean_difference": -0.0885, "mean_absolute_difference_as_percent_of_the_mean_size": 7.7, "mean_absolute_difference_in_changes_between_members_as_percent_of_their_mean_size": 24.2}, "PBEsol against r²SCAN+rVV10": {"on_each_member's_sign": {"agree": 2, "disagree": 0}, "on_each_pair's_order": {"agree": 1, "disagree": 0}, "mean_difference": -0.202, "mean_absolute_difference_as_percent_of_the_mean_size": 17.7, "mean_absolute_difference_in_changes_between_members_as_percent_of_their_mean_size": 20.5}, "LDA against r²SCAN+rVV10": {"on_each_member's_sign": {"agree": 2, "disagree": 0}, "on_each_pair's_order": {"agree": 1, "disagree": 0}, "mean_difference": -0.319, "mean_absolute_difference_as_percent_of_the_mean_size": 27.9, "mean_absolute_difference_in_changes_between_members_as_percent_of_their_mean_size": 22.1}, "one-shot HSE06 against r²SCAN+rVV10": {"on_each_member's_sign": {"agree": 2, "disagree": 0}, "on_each_pair's_order": {"agree": 1, "disagree": 0}, "mean_difference": -0.0475, "mean_absolute_difference_as_percent_of_the_mean_size": 11.4, "mean_absolute_difference_in_changes_between_members_as_percent_of_their_mean_size": 60.1}, "HSE06 against r²SCAN+rVV10": {"on_each_member's_sign": {"agree": 2, "disagree": 0}, "on_each_pair's_order": {"agree": 1, "disagree": 0}, "mean_difference": -0.0545, "mean_absolute_difference_as_percent_of_the_mean_size": 11.3, "mean_absolute_difference_in_changes_between_members_as_percent_of_their_mean_size": 59.7}}}, {"quantity": "the film's energy over the compound's usual crystal, against free NH3 at 0 K, in meV per cation", "methods_and_checks": ["Single points, in VASP unless another code is named, on r²SCAN+rVV10 structures that the learned potential PET-MAD searched, at 0 K with static nuclei. One-shot HSE06 is HSE06's energy and levels on r²SCAN+rVV10's orbitals, without self-consistency. r²SCAN+rVV10's adsorption energies of water, with no vibrations, against 10 heats measured on oxides' powders: 39% off on average (our mark is 25%), and 10 are too large in size; the changes between them are 59% off (mark 50%), and 26 of 33 go the right way. This missed our marks. r²SCAN+rVV10's adsorption energies of water and ammonia, with no vibrations, against 6 from thermal desorption off single faces of TiO2 and MgO: 24% off on average (our mark is 25%), and 5 are too large in size; the changes between them are 40% off (mark 50%), and 6 of 6 go the right way. This met our marks. r²SCAN+rVV10's surface energies with water, against 7 measured on powders: 62% off on average (our mark is 25%), and 0 are too large in size; the changes between them are 92% off (mark 50%), and 13 of 17 go the right way. This missed our marks. A search with twice the effort, from another seed, found a lower form, by over 0.02 J/m², in 3 of 34 films with an ending or moved ions that keep their phase. The largest gain was 0.09 J/m², or 8% of their mean surface energy. The records give the forms so found, but a film with no such start may have missed as much."], "members": [{"member": "n = 1", "note": "A film that we count as having left this phase is 0.67 J/m² lower in r²SCAN+rVV10. Any faces with which it leaves its phase are passed over, so its faces needn't be those that it has at other thicknesses. The bare film that its change counts from is only metastable, 0.64 J/m² over one that has left the phase, in r²SCAN+rVV10.", "r²SCAN+rVV10": 465.7, "r²SCAN": 446.5, "PBEsol": 410.0, "LDA": 381.4, "one-shot HSE06": 448.1, "HSE06": 445.5}, {"member": "n = 2", "note": "A film that we count as having left this phase is 0.71 J/m² lower in r²SCAN+rVV10. The first empty level of the film lies so near the vacuum's that it may be a state of the vacuum. Any faces with which it leaves its phase are passed over, so its faces needn't be those that it has at other thicknesses. The bare film that its change counts from is only metastable, 0.64 J/m² over one that has left the phase, in r²SCAN+rVV10.", "r²SCAN+rVV10": 347.2, "r²SCAN": 356.6, "PBEsol": 315.9, "LDA": 236.9, "one-shot HSE06": 400.8, "HSE06": 397.7}], "agreement": {"margin": 3.0, "all methods": {"on_each_member's_sign": {"agree": 2, "disagree": 0}, "on_each_pair's_order": {"agree": 1, "disagree": 0}}, "r²SCAN against r²SCAN+rVV10": {"on_each_member's_sign": {"agree": 2, "disagree": 0}, "on_each_pair's_order": {"agree": 1, "disagree": 0}, "mean_difference": -4.9, "mean_absolute_difference_as_percent_of_the_mean_size": 3.5, "mean_absolute_difference_in_changes_between_members_as_percent_of_their_mean_size": 24.1}, "PBEsol against r²SCAN+rVV10": {"on_each_member's_sign": {"agree": 2, "disagree": 0}, "on_each_pair's_order": {"agree": 1, "disagree": 0}, "mean_difference": -43.5, "mean_absolute_difference_as_percent_of_the_mean_size": 10.7, "mean_absolute_difference_in_changes_between_members_as_percent_of_their_mean_size": 20.6}, "LDA against r²SCAN+rVV10": {"on_each_member's_sign": {"agree": 2, "disagree": 0}, "on_each_pair's_order": {"agree": 1, "disagree": 0}, "mean_difference": -97.3, "mean_absolute_difference_as_percent_of_the_mean_size": 23.9, "mean_absolute_difference_in_changes_between_members_as_percent_of_their_mean_size": 21.9}, "one-shot HSE06 against r²SCAN+rVV10": {"on_each_member's_sign": {"agree": 2, "disagree": 0}, "on_each_pair's_order": {"agree": 1, "disagree": 0}, "mean_difference": 18.0, "mean_absolute_difference_as_percent_of_the_mean_size": 8.8, "mean_absolute_difference_in_changes_between_members_as_percent_of_their_mean_size": 60.1}, "HSE06 against r²SCAN+rVV10": {"on_each_member's_sign": {"agree": 2, "disagree": 0}, "on_each_pair's_order": {"agree": 1, "disagree": 0}, "mean_difference": 15.2, "mean_absolute_difference_as_percent_of_the_mean_size": 8.7, "mean_absolute_difference_in_changes_between_members_as_percent_of_their_mean_size": 59.7}}}, {"quantity": "the film's gap, in eV", "methods_and_checks": ["Single points, in VASP unless another code is named, on r²SCAN+rVV10 structures that the learned potential PET-MAD searched, at 0 K with static nuclei. One-shot HSE06 is HSE06's energy and levels on r²SCAN+rVV10's orbitals, without self-consistency. The crystals' ionisation energies in HSE06, one-shot or self-consistent, against 9 from photoemission on oxides and GaN: 7% off on average (our mark is 10%), and 3 are too large in size; the changes between them are 71% off (mark 50%), and 24 of 27 go the right way. This missed our marks. A search with twice the effort, from another seed, found a lower form, by over 0.02 J/m², in 3 of 34 films with an ending or moved ions that keep their phase. The largest gain was 0.09 J/m², or 8% of their mean surface energy. The records give the forms so found, but a film with no such start may have missed as much. With hydrogen on the faces, the levels depend on which of several nearly tied arrangements is lowest. In 33 of our first 94 watered films with several forms, those within 0.1 eV of each other differed by over 0.5 eV in the vacuum's step, and by up to 1.9 eV, or 30% of an ionisation energy. One-shot gaps are wider than self-consistent ones by 10% in TiO2, 32% in CeO2, and within 5% of them in our other compounds that had both."], "members": [{"member": "n = 1", "note": "A film that we count as having left this phase is 0.67 J/m² lower in r²SCAN+rVV10. Any faces with which it leaves its phase are passed over, so its faces needn't be those that it has at other thicknesses. The bare film that its change counts from is only metastable, 0.64 J/m² over one that has left the phase, in r²SCAN+rVV10.", "r²SCAN+rVV10": 4.14, "one-shot HSE06": 5.38, "HSE06": 5.26}, {"member": "n = 2", "note": "A film that we count as having left this phase is 0.71 J/m² lower in r²SCAN+rVV10. The first empty level of the film lies so near the vacuum's that it may be a state of the vacuum. Any faces with which it leaves its phase are passed over, so its faces needn't be those that it has at other thicknesses. The bare film that its change counts from is only metastable, 0.64 J/m² over one that has left the phase, in r²SCAN+rVV10.", "r²SCAN+rVV10": 3.72, "one-shot HSE06": 4.39, "HSE06": 4.29}], "agreement": {"margin": 0.05, "all methods": {"on_each_member's_sign": {"agree": 2, "disagree": 0}, "on_each_pair's_order": {"agree": 1, "disagree": 0}}, "one-shot HSE06 against r²SCAN+rVV10": {"on_each_member's_sign": {"agree": 2, "disagree": 0}, "on_each_pair's_order": {"agree": 1, "disagree": 0}, "mean_difference": 0.955, "mean_absolute_difference_as_percent_of_the_mean_size": 24.3, "mean_absolute_difference_in_changes_between_members_as_percent_of_their_mean_size": 135.7}, "HSE06 against r²SCAN+rVV10": {"on_each_member's_sign": {"agree": 2, "disagree": 0}, "on_each_pair's_order": {"agree": 1, "disagree": 0}, "mean_difference": 0.845, "mean_absolute_difference_as_percent_of_the_mean_size": 21.5, "mean_absolute_difference_in_changes_between_members_as_percent_of_their_mean_size": 131.0}}}, {"quantity": "the crystal's ionisation energy through the film's faces, as their mean, in eV", "methods_and_checks": ["Single points, in VASP unless another code is named, on r²SCAN+rVV10 structures that the learned potential PET-MAD searched, at 0 K with static nuclei. One-shot HSE06 is HSE06's energy and levels on r²SCAN+rVV10's orbitals, without self-consistency. The crystals' ionisation energies in HSE06, one-shot or self-consistent, against 9 from photoemission on oxides and GaN: 7% off on average (our mark is 10%), and 3 are too large in size; the changes between them are 71% off (mark 50%), and 24 of 27 go the right way. This missed our marks. A search with twice the effort, from another seed, found a lower form, by over 0.02 J/m², in 3 of 34 films with an ending or moved ions that keep their phase. The largest gain was 0.09 J/m², or 8% of their mean surface energy. The records give the forms so found, but a film with no such start may have missed as much. With hydrogen on the faces, the levels depend on which of several nearly tied arrangements is lowest. In 33 of our first 94 watered films with several forms, those within 0.1 eV of each other differed by over 0.5 eV in the vacuum's step, and by up to 1.9 eV, or 30% of an ionisation energy. One-shot gaps are wider than self-consistent ones by 10% in TiO2, 32% in CeO2, and within 5% of them in our other compounds that had both."], "members": [{"member": "n = 1", "note": "A film that we count as having left this phase is 0.67 J/m² lower in r²SCAN+rVV10. Any faces with which it leaves its phase are passed over, so its faces needn't be those that it has at other thicknesses. The bare film that its change counts from is only metastable, 0.64 J/m² over one that has left the phase, in r²SCAN+rVV10.", "r²SCAN+rVV10": 6.71, "one-shot HSE06": 7.42, "HSE06": 7.41}, {"member": "n = 2", "note": "A film that we count as having left this phase is 0.71 J/m² lower in r²SCAN+rVV10. The first empty level of the film lies so near the vacuum's that it may be a state of the vacuum. Any faces with which it leaves its phase are passed over, so its faces needn't be those that it has at other thicknesses. The bare film that its change counts from is only metastable, 0.64 J/m² over one that has left the phase, in r²SCAN+rVV10.", "r²SCAN+rVV10": 4.6, "one-shot HSE06": 5.31, "HSE06": 5.23}], "agreement": {"margin": 0.05, "all methods": {"on_each_member's_sign": {"agree": 2, "disagree": 0}, "on_each_pair's_order": {"agree": 1, "disagree": 0}}, "one-shot HSE06 against r²SCAN+rVV10": {"on_each_member's_sign": {"agree": 2, "disagree": 0}, "on_each_pair's_order": {"agree": 1, "disagree": 0}, "mean_difference": 0.71, "mean_absolute_difference_as_percent_of_the_mean_size": 12.6, "mean_absolute_difference_in_changes_between_members_as_percent_of_their_mean_size": 0.0}, "HSE06 against r²SCAN+rVV10": {"on_each_member's_sign": {"agree": 2, "disagree": 0}, "on_each_pair's_order": {"agree": 1, "disagree": 0}, "mean_difference": 0.665, "mean_absolute_difference_as_percent_of_the_mean_size": 11.8, "mean_absolute_difference_in_changes_between_members_as_percent_of_their_mean_size": 3.3}}}, {"quantity": "the energy of the change from the bare film, against free NH3 at 0 K, in eV for each (NH3 taken up)", "methods_and_checks": ["Single points, in VASP unless another code is named, on r²SCAN+rVV10 structures that the learned potential PET-MAD searched, at 0 K with static nuclei. One-shot HSE06 is HSE06's energy and levels on r²SCAN+rVV10's orbitals, without self-consistency. r²SCAN+rVV10's adsorption energies of water, with no vibrations, against 10 heats measured on oxides' powders: 39% off on average (our mark is 25%), and 10 are too large in size; the changes between them are 59% off (mark 50%), and 26 of 33 go the right way. This missed our marks. r²SCAN+rVV10's adsorption energies of water and ammonia, with no vibrations, against 6 from thermal desorption off single faces of TiO2 and MgO: 24% off on average (our mark is 25%), and 5 are too large in size; the changes between them are 40% off (mark 50%), and 6 of 6 go the right way. This met our marks. r²SCAN+rVV10's surface energies with water, against 7 measured on powders: 62% off on average (our mark is 25%), and 0 are too large in size; the changes between them are 92% off (mark 50%), and 13 of 17 go the right way. This missed our marks. A search with twice the effort, from another seed, found a lower form, by over 0.02 J/m², in 3 of 34 films with an ending or moved ions that keep their phase. The largest gain was 0.09 J/m², or 8% of their mean surface energy. The records give the forms so found, but a film with no such start may have missed as much."], "members": [{"member": "n = 1", "note": "A film that we count as having left this phase is 0.67 J/m² lower in r²SCAN+rVV10. Any faces with which it leaves its phase are passed over, so its faces needn't be those that it has at other thicknesses. The bare film that its change counts from is only metastable, 0.64 J/m² over one that has left the phase, in r²SCAN+rVV10.", "r²SCAN+rVV10": -1.364, "r²SCAN": -1.148, "PBEsol": -1.228, "LDA": -1.802, "one-shot HSE06": -1.034, "HSE06": -1.04}, {"member": "n = 2", "note": "A film that we count as having left this phase is 0.71 J/m² lower in r²SCAN+rVV10. The first empty level of the film lies so near the vacuum's that it may be a state of the vacuum. Any faces with which it leaves its phase are passed over, so its faces needn't be those that it has at other thicknesses. The bare film that its change counts from is only metastable, 0.64 J/m² over one that has left the phase, in r²SCAN+rVV10.", "r²SCAN+rVV10": -1.038, "r²SCAN": -0.844, "PBEsol": -0.897, "LDA": -1.335, "one-shot HSE06": -0.659, "HSE06": -0.664}], "agreement": {"margin": 0.03, "all methods": {"on_each_member's_sign": {"agree": 2, "disagree": 0}, "on_each_pair's_order": {"agree": 1, "disagree": 0}}, "r²SCAN against r²SCAN+rVV10": {"on_each_member's_sign": {"agree": 2, "disagree": 0}, "on_each_pair's_order": {"agree": 1, "disagree": 0}, "mean_difference": 0.205, "mean_absolute_difference_as_percent_of_the_mean_size": 17.1, "mean_absolute_difference_in_changes_between_members_as_percent_of_their_mean_size": 6.7}, "PBEsol against r²SCAN+rVV10": {"on_each_member's_sign": {"agree": 2, "disagree": 0}, "on_each_pair's_order": {"agree": 1, "disagree": 0}, "mean_difference": 0.139, "mean_absolute_difference_as_percent_of_the_mean_size": 11.5, "mean_absolute_difference_in_changes_between_members_as_percent_of_their_mean_size": 1.5}, "LDA against r²SCAN+rVV10": {"on_each_member's_sign": {"agree": 2, "disagree": 0}, "on_each_pair's_order": {"agree": 1, "disagree": 0}, "mean_difference": -0.367, "mean_absolute_difference_as_percent_of_the_mean_size": 30.6, "mean_absolute_difference_in_changes_between_members_as_percent_of_their_mean_size": 43.3}, "one-shot HSE06 against r²SCAN+rVV10": {"on_each_member's_sign": {"agree": 2, "disagree": 0}, "on_each_pair's_order": {"agree": 1, "disagree": 0}, "mean_difference": 0.355, "mean_absolute_difference_as_percent_of_the_mean_size": 29.5, "mean_absolute_difference_in_changes_between_members_as_percent_of_their_mean_size": 15.0}, "HSE06 against r²SCAN+rVV10": {"on_each_member's_sign": {"agree": 2, "disagree": 0}, "on_each_pair's_order": {"agree": 1, "disagree": 0}, "mean_difference": 0.349, "mean_absolute_difference_as_percent_of_the_mean_size": 29.1, "mean_absolute_difference_in_changes_between_members_as_percent_of_their_mean_size": 15.3}}}, {"quantity": "the mean surface stress, in N/m", "methods_and_checks": ["Single points, in VASP unless another code is named, on r²SCAN+rVV10 structures that the learned potential PET-MAD searched, at 0 K with static nuclei. One-shot HSE06 is HSE06's energy and levels on r²SCAN+rVV10's orbitals, without self-consistency. It hasn't been checked against measurements. A search with twice the effort, from another seed, found a lower form, by over 0.02 J/m², in 3 of 34 films with an ending or moved ions that keep their phase. The largest gain was 0.09 J/m², or 8% of their mean surface energy. The records give the forms so found, but a film with no such start may have missed as much."], "members": [{"member": "n = 1", "note": "A film that we count as having left this phase is 0.67 J/m² lower in r²SCAN+rVV10. Any faces with which it leaves its phase are passed over, so its faces needn't be those that it has at other thicknesses. The bare film that its change counts from is only metastable, 0.64 J/m² over one that has left the phase, in r²SCAN+rVV10.", "r²SCAN+rVV10": -0.6}, {"member": "n = 2", "note": "A film that we count as having left this phase is 0.71 J/m² lower in r²SCAN+rVV10. The first empty level of the film lies so near the vacuum's that it may be a state of the vacuum. Any faces with which it leaves its phase are passed over, so its faces needn't be those that it has at other thicknesses. The bare film that its change counts from is only metastable, 0.64 J/m² over one that has left the phase, in r²SCAN+rVV10.", "r²SCAN+rVV10": 1.73}]}]}